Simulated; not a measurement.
{"molecule": "InMe2F", "what": "The cross section and rate for the ionisation of fluorodimethylindium by electrons, with its polarisability, in the gas", "formula": "C2H6FIn", "ligands": {"Me": "methyl"}, "about": "Each species is calculated as one molecule in vacuum, in its lowest form found. Molecules are chosen to fill series, and some have never been made.", "series": ["The ions of MMe2F, in the gas", "The ions of InFX2, in the gas", "The ions of InMe2X, in the gas", "The ions of InMeₙF, in the gas", "The ions of InMe₃₋ₙFₙ, in the gas"], "method": {"structure": "The lowest form found of the neutral, a singlet, from starts that the learned potential OrbMol-v2 proposed. It was relaxed in ωB97X-D3(BJ), in PySCF.", "cross_section": "The binary-encounter-Bethe (BEB) model of Kim and Rudd (Phys. Rev. A 50, 3954), a formula with no fitted constant, on the binding and kinetic energies of Hartree–Fock orbitals from PySCF 2.15.1. Those are in def2-TZVP. The level with the largest share (98%) of the orbital that ωB97X-D3(BJ)'s ion lacks is moved to ωB97M-V's vertical ionisation energy, as is any that lies above that, and the others keep Hartree–Fock's energies, which are often too deep. The rates depend strongly on those levels, so they're rougher than the peak. It's the total over all the ions that a collision gives, but leaves out excitation followed by autoionisation. Orbitals of like energies are listed together. Atoms beyond Ne have that basis uncontracted, and SBKJC core potentials, after Huo and Kim (Chem. Phys. Lett. 319, 576). Ionisation from those cores is left out.", "on_G₀W₀'s_levels": "The same sum, on ωB97X-D3(BJ)'s orbitals in that basis, with their binding energies from PySCF's G₀W₀ (density-fitted, by analytic continuation), and with no level moved. Each estimates a band of the photoelectron spectrum, without spin–orbit coupling, though beyond about 20 eV a real band often breaks up into satellites. Levels that DFT puts deeper than 40 eV only keep DFT's energies, and are marked so. A level's make-up is Löwdin's, in the free atoms' orbitals.", "dipole_and_polarisability": "ωB97M-V without its VV10 term, in PySCF, with all electrons in x2c-TZVPPall and diffuse functions. The polarisability is the electronic part alone, from the dipole in small static fields."}, "checks_against_measurements": ["On 13 measured peak cross sections of main-group molecules (etchants, CO2 and halides of Si, Ga, Ge and Sn), BEB on Hartree–Fock's levels is off by a mean of 1.54 Å² (20.6%), and it misses the limits that were set beforehand (20% in values, 50% in their differences, and 85% of those with the right sign). Its mean signed error is -9.8%, and its largest is 3.71 Å². Its differences between related molecules are 38% off, and 10 of the 11 that are clearly not zero have the right sign. On those 13, BEB on G₀W₀'s levels is off by 22.7%, and misses the limits too. On 7 more (alcohols, oxides of nitrogen and C2H2), which are too few to judge, the two are off by 12.5% and 20.6%, or 16.1% and 19.5% with a rough value for SiMe4.", "The rates, and the cross sections away from the peak, aren't checked.", "On 240 measured photoelectron bands up to 20 eV, of 50 small closed-shell molecules with no metal (matched in order), G₀W₀ is off by a mean of 0.24 eV (1.6%) and at most 1.0 eV, which passes the limit of 3% that was set beforehand. On 58 measured first bands of closed shells, many with heavy atoms, G₀W₀ is off by a mean of 0.15 eV (1.3%) and at most 0.5 eV, which passes the limit of 3% that was set beforehand. Radicals' aren't checked.", "On 16 measured polarisabilities (of hydrides, halides, three metallocenes and OsO4), ωB97M-V is off by a mean of 0.31 Å³ (3.6%), which passes the limit of 6% that was set beforehand, as do its trends. It had no case like this one, so this counts as unchecked."], "vertical_ionisation_energy_eV": {"ωB97M-V": 10.01, "PBE0-D3(BJ)": 9.75, "r²SCAN-D4": 9.54, "B2GP-PLYP-D3(BJ)": 9.93, "CCSD(T)": 10.04}, "Hartree–Fock_orbitals_[binding_eV,kinetic_eV,electrons]": [[10.5, 33.0, 2, "moved to the ionisation energy"], [12.3, 42.2, 2], [14.6, 77.4, 4], [15.1, 27.2, 4], [15.2, 30.4, 4], [15.8, 60.3, 2], [24.9, 45.8, 2], [25.1, 39.1, 2], [28.0, 117.8, 10], [39.4, 104.0, 2], [97.3, 89.6, 6], [144.6, 59.7, 2], [305.3, 435.9, 4], [712.2, 1013.4, 2]], "BEB_cross_section_Å²": {"12 eV": 0.263, "15 eV": 0.845, "20 eV": 3.03, "30 eV": 6.21, "50 eV": 9.35, "70 eV": 10.3, "100 eV": 10.4, "200 eV": 8.74, "500 eV": 5.44, "1000 eV": 3.39}, "its_peak": {"eV": 86, "Å²": 10.4}, "BEB_rate_coefficient_for_Maxwellian_electrons_m³_per_s": {"kT = 2 eV": {"value": 1.6e-16, "with_the_methods'_highest_and_lowest_ionisation_energies": [1.6e-16, 2e-16]}, "kT = 3 eV": {"value": 1.5e-15, "with_the_methods'_highest_and_lowest_ionisation_energies": [1.4e-15, 1.7e-15]}, "kT = 5 eV": {"value": 1.1e-14, "with_the_methods'_highest_and_lowest_ionisation_energies": [1.1e-14, 1.1e-14]}, "kT = 10 eV": {"value": 6.2e-14, "with_the_methods'_highest_and_lowest_ionisation_energies": [6.2e-14, 6.4e-14]}}, "on_G₀W₀'s_levels": {"G₀W₀_levels_[binding_eV,kinetic_eV,electrons,make-up]": [[10.1, 38.9, 2, "73% C 2p"], [11.5, 60.1, 2, "48% F 2p, 32% C 2p"], [12.5, 78.7, 4, "92% F 2p"], [14.2, 34.7, 2, "46% C 2p, 20% H 1s"], [14.3, 27.0, 6, "58% C 2p, 37% H 1s"], [14.5, 40.7, 2, "38% C 2p, 27% F 2p"], [22.1, 51.9, 2, "40% C 2s, 33% H 1s"], [22.2, 43.6, 2, "46% C 2s, 36% H 1s"], [24.7, 114.6, 10, "92% In 4d"], [33.5, 104.7, 2, "91% F 2s"], [85.1, 89.8, 6, "100% In 4p", "DFT's"], [128.2, 60.5, 2, "99% In 4s", "DFT's"], [279.4, 435.5, 4, "99% C 1s", "DFT's"], [670.9, 1012.9, 2, "100% F 1s", "DFT's"]], "BEB_cross_section_Å²": {"12 eV": 0.253, "15 eV": 1.18, "20 eV": 3.68, "30 eV": 7.31, "50 eV": 10.7, "70 eV": 11.7, "100 eV": 11.7, "200 eV": 9.8, "500 eV": 6.08, "1000 eV": 3.78}, "its_peak": {"eV": 84, "Å²": 11.8}, "BEB_rate_coefficient_for_Maxwellian_electrons_m³_per_s": {"kT = 2 eV": 1.9e-16, "kT = 3 eV": 1.8e-15, "kT = 5 eV": 1.3e-14, "kT = 10 eV": 7.3e-14}, "agreement": "Its first level, at 10.08 eV, is 1% above ωB97M-V's vertical ionisation energy. Its peak is 13% above that on Hartree–Fock's levels, and its rate at kT = 3 eV is 20% above theirs."}, "in_ωB97M-V": {"dipole_moment_D": 3.72, "mean_polarisability_Å³": 9.17}, "atoms_in_ωB97X-D3(BJ)_Å": "In 0.000 0.000 0.000; C 0.691 -2.001 0.167; H 1.779 -2.007 0.076; H 0.409 -2.463 1.113; H 0.281 -2.585 -0.658; C -1.002 1.546 1.056; H -0.445 2.475 0.933; H -1.108 1.323 2.118; H -1.995 1.686 0.623; F 0.456 0.668 -1.810", "run_times": ["ωB97X-D3(BJ) relaxations of a neutral species, with its vibrations, and its single points in four functionals and with spin–orbit coupling, and its ions at that structure, its Hartree–Fock orbitals and its dipole in small fields, in PySCF (10 atoms): 486 s on 4 vCPUs (AMD EPYC).", "ωB97X-D3(BJ) single points of a neutral and its cation, with the neutral's Hartree–Fock orbitals and G0W0 levels, in PySCF (10 atoms): 24 s on 4 vCPUs (AMD EPYC)."]}